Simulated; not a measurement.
{"formula": "RbAgSe", "space_group": "P6_3/mmc", "property": "refractive index and optical absorption", "method": {"name": "r²SCAN+rVV10 by independent particles, moved to HSE06's gap, without excitons, local fields, phonons or spin–orbit coupling", "program": "dft", "known_error": "In our tests on 54 crystals with direct gaps over 1.2 eV, it missed the refractive index measured below the gap by 3% on average, while Abbe numbers were about a quarter too high, and absorption near the edge was often only half the measured."}, "notes": ["The onsets share the error of HSE06's gap. In our tests on 80 compounds of Cu or Ag, HSE06 missed the measured gap by 0.35 eV on average, and was usually too narrow.", "The remaining notes are on the crystal's structure and ground state.", "r²SCAN+rVV10 puts Cu's and Ag's filled d levels too high, so such a compound's gap is typically 0.6 to 1.1 eV too narrow, and can close."], "caution": "The crystal's structure or ground state is in some doubt; see the notes after the results.", "values": {"refractive_index_at_long_wavelengths": 2.44, "electronic_permittivity": 5.95, "refractive_index_at_589_nm": 2.51, "refractive_index_at_589_nm_by_polarisation": {"across c": 2.69, "along c": 2.12}, "birefringence_at_long_wavelengths": 0.581, "birefringence_at_589_nm": 0.565, "abbe_number": null, "onset_of_direct_absorption_at_1_per_μm_eV": 1.14, "onset_above_band_gap_eV": 0.01, "onset_of_direct_absorption_at_10_per_μm_eV": 2.25, "direct_absorption_at_589_nm_per_μm": 8.5, "efficiency_of_an_ideal_solar_cell_0.5_μm_thick_by_direct_absorption_percent": 32.7}, "structure": {"cell": {"a": 4.543, "c": 9.674}, "sites": [["Rb", "2a", 0, 0, 0], ["Ag", "2c", "1/3", "2/3", 0.25], ["Se", "2d", "1/3", "2/3", 0.75]], "relaxed_in": "r²SCAN+rVV10", "starting_structure": "a calculated one from the Open Quantum Materials Database"}, "ground_state": {"method": "r²SCAN+rVV10", "program": "dft", "energy_above_hull_meV_per_atom": 0, "magnetic_order": "none"}, "notes_on_the_results": {"notes": ["Every transition is moved up by 0.55 eV, which makes the least direct gap 1.13 eV, as in HSE06. That is also its band gap.", "The transition across r²SCAN+rVV10's least direct gap, at Γ, is allowed: its Kane energy 2|p|²/m is 5.02 eV, as a mean over polarisations (7.5 across c and 0.00 along c). That is summed over the 2 transitions within about 0.03 eV of the lowest.", "Some polarisation reaches 1 per μm at 1.13 eV, and at 2.92 eV all of them do, a spread of 1.79 eV. By axis, it is first reached at 1.13 eV across c and 2.92 eV along c.", "Up to 8 eV, the mean ε₂, smoothed by 0.1 eV, has peaks of 2.6 at 2.4 eV, 8.1 at 4.8 eV and 6.0 at 5.6 eV.", "Light of 589 nm lies above the direct gap, so the index there is the real part of a complex one, which we haven't tested and which can change fast with the wavelength. The mean index doesn't rise from 656 nm to 486, where it is 2.50 and 2.36, so it has no Abbe number.", "Sunlight (AM1.5G) offers 43.5 mA/cm² above the band gap of 1.13 eV, of which a film 500 nm thick on a mirror, with no reflection at its front, absorbs 42.6. With only the radiative loss of a perfect absorber with that gap, a film's efficiency would be 32.7%.", "The remaining notes are on the crystal's structure and ground state.", "Only estimates put some other structures of this formula higher, so one may still be lower. They rest on stored DFT results in the DFT code's r²SCAN, shifted by a fit to the scale of the DFT code's r²SCAN+rVV10. Only the shift depends on structures that a learned potential relaxed."]}, "run_times": {"this_property": ["HSE06 single point with band energies (6 atoms, 108 k-points, bands at 1 k-point): 11 s on 16 vCPUs (AMD EPYC).", "r²SCAN+rVV10 single point with independent-particle optics (6 atoms, 256 k-points, 76 bands, k·p interpolation between the k-points): 28 s on 4 vCPUs (AMD EPYC).", "r²SCAN+rVV10 single point with independent-particle optics (6 atoms, 256 k-points, 1 k-point for the optics, 11 empty bands): 11 s on 4 vCPUs (AMD EPYC).", "Together these used 5.5 vCPU-minutes."]}}